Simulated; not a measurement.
{"formula": "C14H18Cl2N2O2", "space_group": "P-1", "property": "effective masses", "method": {"name": "r²SCAN+rVV10 without spin–orbit coupling or phonons, as the bare bands' conductivity masses, averaged over each edge's carriers at 300 K", "program": "The DFT code and BoltzTraP2 26.3.1"}, "notes": ["A carrier's mass is the harmonic mean over directions.", "The distance to the next band is the least at one k-point, among the states within 0.1 eV of the edge.", "Values are capped at 50 mₑ. A heavier mass is only rough, and the interpolation's noise can make it far too light.", "Coordinates of k are in the reciprocal axes of the conventional cell.", "The remaining notes are on the crystal's structure and ground state.", "In a crystal of molecules, the gap in r²SCAN+rVV10 was typically 35 to 45% narrower than by G₀W₀ in our tests."], "caution": "Some of these results are doubtful; see the notes after them.", "structure": {"cell": {"a": 5.084, "b": 6.743, "c": 10.247, "alpha": 99.83, "beta": 92.8, "gamma": 91.17}, "sites": [["C", "2i", 0.0018, 0.3397, 0.0707], ["C", "2i", 0.1365, 0.9527, 0.2888], ["C", "2i", 0.1914, 0.5152, 0.9109], ["C", "2i", 0.1943, 0.3555, 0.9801], ["C", "2i", 0.2029, 0.0931, 0.1947], ["C", "2i", 0.2325, 0.6221, 0.3622], ["C", "2i", 0.3089, 0.7697, 0.2743], ["H", "2i", 0.0221, 0.585, 0.3538], ["H", "2i", 0.0717, 0.0934, 0.7247], ["H", "2i", 0.1658, 0.0396, 0.3893], ["H", "2i", 0.1888, 0.8499, 0.8249], ["H", "2i", 0.2906, 0.6896, 0.1718], ["H", "2i", 0.3414, 0.5296, 0.8413], ["H", "2i", 0.3438, 0.2434, 0.964], ["H", "2i", 0.3423, 0.4842, 0.3435], ["H", "2i", 0.5155, 0.8172, 0.2955], ["O", "2i", 0.432, 0.1271, 0.1688], ["N", "2i", 0.0073, 0.8169, 0.8546], ["Cl", "2i", 0.3073, 0.7254, 0.5355]], "relaxed_in": "r²SCAN+rVV10", "starting_structure": "a measured one from the Crystallography Open Database"}, "values": {"electron_mass_mₑ": 2.9, "electron_masses_by_direction_mₑ": {"at 17° from [110]": 1.7, "at 20° from a": 2.5, "normal to the ab plane": 48}, "electron_density_of_states_mass_mₑ": 3.2, "effective_density_of_conduction_states_at_300_K_per_cm3": 1.4e+20, "conduction_bottom_at": "zone-boundary point k = (0.5, 0, −0.5)", "distance_to_the_next_conduction_band_eV": 0.54, "hole_mass_mₑ": 6.1, "hole_masses_by_direction_mₑ": {"along a": 2.4, "at 3° from b": 14, "at 3° from the normal to the ab plane": "over 50"}, "hole_density_of_states_mass_mₑ": 6.4, "effective_density_of_valence_states_at_300_K_per_cm3": 4e+20, "valence_top_at": "Γ", "distance_to_the_next_valence_band_eV": 0.87}, "ground_state": {"method": "r²SCAN+rVV10", "program": "dft", "energy_above_hull_meV_per_atom": 190, "magnetic_order": "none"}, "notes_on_the_results": {"notes": ["Holes, whose edge lies at Γ: 2.44 mₑ along a, 13.7 at 3° from b and 78 at 3° from the normal to the ab plane, with a harmonic mean of 6.06. Their density-of-states mass, with all bands and valleys, is 6.38 mₑ. At the edge's own wavevector, the next band lies 1.02 eV lower. Among the states within 0.1 eV of the edge, that vertical distance falls to about 0.87 eV.", "The remaining notes are on the crystal's structure and ground state.", "Its volume ends 6% smaller than in the measured structure from which it began. The calculation leaves out thermal and zero-point expansion."], "on_the_method": {"known_error": "We have no test on crystals of molecules or on bands as narrow as its holes', whose masses depend strongly on the functional, and whose real carriers often hop as small polarons."}}, "run_times": {"this_property": ["r²SCAN+rVV10 single point with band energies, 5 runs (38 atoms, 32 k-points): from 8 s (bands at 73 k-points) to 23 s (bands at 320 k-points) on 16 vCPUs, summing to 82 s.", "BoltzTraP2, band interpolation and Boltzmann transport (38 atoms, 3 bands, 417 irreducible k-points): 7 s on 4 vCPUs (AMD EPYC).", "Together these used 22 vCPU-minutes."]}}